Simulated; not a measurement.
{"conductor": "Al3Sc (L12)", "space_group": "Pm-3m (221)", "shape": "a free-standing (100) film with both faces ending in Al", "atoms_in_the_bare_cut's_repeat": "Al5Sc", "cover_on_the_upper_face": "H", "nominal_thickness_nm_at_r²SCAN's_lattice": 0.61, "series": ["The (100) films of Al3Sc (L12) with both faces ending in Al, with H on the upper face", "Covers on the 0.61 nm (100) film of Al3Sc (L12) with both faces ending in Al"], "about": "The ballistic conductance counts the channels that are open along the current, with the atoms at rest. It's the most that this perfect periodic structure could pass, with ideal contacts, and isn't a resistivity: a real line conducts far less once it's longer than a mean free path, and roughness can scatter its surface's states most.", "method": "Plane-wave PAW DFT in VASP, in r²SCAN, PBEsol and RPBE, at 450 eV, with the datasets H, Al and Sc_sv, about 13 Å of vacuum and no dipole correction. The structure is r²SCAN's, and in PBEsol and RPBE it's scaled evenly to that method's own bulk volume, without being relaxed again. The self-consistent run, which gives the work function, has a Gaussian smearing of 0.06 eV, and k-points that span 60 Å or more. In its fixed potential we took the bands and their slopes at 1542 k-points in r²SCAN, on a mesh that is 4 times as fine near the Fermi level. Our own script then continued each level linearly across its cell of that mesh, found the chemical potential at 300 K, and averaged the number of open channels over the electrons' energies. The bulk's values are calculated likewise, along the same direction. The nominal thickness is that of a layer that holds the conductor's atoms at the bulk's mean volume for an atom. The adsorption energy is over the bare film and half of a molecule of H2, at 0 K and with no zero-point energy, so a negative one binds. 1 fΩ m² is 10⁻¹⁵ Ω m², and one quantum is 77.5 µS.", "structure_found_by": "It's a flat cut through the crystal. It keeps r²SCAN's bulk lattice along its plane, in the shortest repeat. PBEsol relaxed all its atoms, both as cut and from a shaken start with no symmetry. The shaken one ended no lower, to within 4 meV, so r²SCAN then relaxed the other. Longer repeats and other packings weren't searched, so it needn't be the lowest form, and a real film might reconstruct or break up. One H atom in each repeat was then set on the upper face at 6 places in turn, and the whole film was shaken and relaxed in PBEsol. Those ended up to 0.41 eV apart, and r²SCAN relaxed the lowest, in any symmetry that it nearly had and that cost it no energy. It did the same for the next that was over 0.02 eV higher, and this is the lower of the two. Other coverages, other orders and starts beneath the face weren't tried. The cover has one atom in each repeat of the bare film, or 6.0 per nm². It's perfectly ordered, so it changes the bands but scatters nothing. Its atoms lie 4.1 Å apart, in rows that are 4.1 Å apart and run at 0° to [010] and 45° to [011]. r²SCAN's relaxation has 0.1 eV of smearing, and k-points that span 40 Å or more. With those it also tried a start with parallel moments. No moment of 0.1 μB stayed that lowers the cell by 3 meV, so the final runs start with no spin.", "tests": "Our sums gave free electrons' exact conductance within 1% in one, two and three dimensions, but they can miscount at a node or a small gap, usually upwards, unless the mesh there is very fine. Several metals' bulk conductances are within about 1% of those that a second code, our DFT code, gave by another method, and CoSi's and CuAl2's within 3%. A finer mesh moved most tested bulks' by at most about 1%. In seven films, of Cu, Ru, Mo, NiAl, MoP, CoSi and NbAs, a cutoff of 600 eV, 5 Å more vacuum, denser k-points or a finer mesh for the bands moved r²SCAN's conductance by at most 1.1%, its excess energy by 0.4% and its work function by 0.03 eV (0.7%). ", "lab_check": "The conductance hasn't been checked against measurements. The work functions missed our check, on 24 clean faces of ten elements, in films of 1.5 nm or more, against Derry, Kern and Worth's recommended values (as arXiv:1902.07811 quotes them). On average r²SCAN's were 0.28 eV (5.9%) off, PBEsol's 0.20 eV (4.2%) and RPBE's 0.41 eV (8.7%), mostly too low, where our mark was 5%. Their changes between faces were 38 to 43% off, against a mark of 35%, though about 89% had the right sign.", "results": {"r²SCAN": {"ballistic_conductance_along": {"[010]": {"in_quanta_of_2e2_over_h_per_nm_of_width": 5.14, "per_area_of_the_cross_section_per_fOhm_m2": 0.65, "the_bulk's_per_fOhm_m2": 0.581, "over_the_bulk's": 1.12, "over_the_bare_film's": 0.975, "quanta_with_the_chemical_potential_shifted_by_eV": {"-0.2": 5.62, "-0.1": 5.35, "+0.1": 5.09, "+0.2": 4.79}, "conductivity_over_the_bulk's_if_all_states_had_one_lifetime": 0.798}, "[011]": {"in_quanta_of_2e2_over_h_per_nm_of_width": 5.39, "per_area_of_the_cross_section_per_fOhm_m2": 0.681, "the_bulk's_per_fOhm_m2": 0.571, "over_the_bulk's": 1.19, "over_the_bare_film's": 0.988, "quanta_with_the_chemical_potential_shifted_by_eV": {"-0.2": 5.47, "-0.1": 5.31, "+0.1": 5.31, "+0.2": 4.8}, "conductivity_over_the_bulk's_if_all_states_had_one_lifetime": 0.952}}, "density_of_states_at_the_chemical_potential_per_eV_and_atom_of_the_conductor": 0.469, "the_bulk's_density_of_states": 0.291, "mean_of_the_two_faces'_work_functions_eV": 4.21, "adsorption_energy_eV_per_atom": -0.16}, "PBEsol": {"lengths_scaled_by": 0.9967, "ballistic_conductance_along": {"[010]": {"in_quanta_of_2e2_over_h_per_nm_of_width": 5.21, "per_area_of_the_cross_section_per_fOhm_m2": 0.661, "the_bulk's_per_fOhm_m2": 0.584, "over_the_bulk's": 1.13, "over_the_bare_film's": 0.973, "quanta_with_the_chemical_potential_shifted_by_eV": {"-0.2": 5.73, "-0.1": 5.49, "+0.1": 5.1, "+0.2": 4.77}, "conductivity_over_the_bulk's_if_all_states_had_one_lifetime": 0.793}, "[011]": {"in_quanta_of_2e2_over_h_per_nm_of_width": 5.42, "per_area_of_the_cross_section_per_fOhm_m2": 0.687, "the_bulk's_per_fOhm_m2": 0.576, "over_the_bulk's": 1.19, "over_the_bare_film's": 0.976, "quanta_with_the_chemical_potential_shifted_by_eV": {"-0.2": 5.53, "-0.1": 5.43, "+0.1": 5.35, "+0.2": 4.79}, "conductivity_over_the_bulk's_if_all_states_had_one_lifetime": 0.942}}, "density_of_states_at_the_chemical_potential_per_eV_and_atom_of_the_conductor": 0.515, "the_bulk's_density_of_states": 0.31, "mean_of_the_two_faces'_work_functions_eV": 4.22, "adsorption_energy_eV_per_atom": -0.2}, "RPBE": {"lengths_scaled_by": 1.0122, "ballistic_conductance_along": {"[010]": {"in_quanta_of_2e2_over_h_per_nm_of_width": 5.13, "per_area_of_the_cross_section_per_fOhm_m2": 0.64, "the_bulk's_per_fOhm_m2": 0.574, "over_the_bulk's": 1.12, "over_the_bare_film's": 0.926, "quanta_with_the_chemical_potential_shifted_by_eV": {"-0.2": 5.82, "-0.1": 5.55, "+0.1": 5.04, "+0.2": 4.63}, "conductivity_over_the_bulk's_if_all_states_had_one_lifetime": 0.823}, "[011]": {"in_quanta_of_2e2_over_h_per_nm_of_width": 5.28, "per_area_of_the_cross_section_per_fOhm_m2": 0.66, "the_bulk's_per_fOhm_m2": 0.562, "over_the_bulk's": 1.17, "over_the_bare_film's": 0.921, "quanta_with_the_chemical_potential_shifted_by_eV": {"-0.2": 5.68, "-0.1": 5.49, "+0.1": 5.24, "+0.2": 4.61}, "conductivity_over_the_bulk's_if_all_states_had_one_lifetime": 0.983}}, "density_of_states_at_the_chemical_potential_per_eV_and_atom_of_the_conductor": 0.516, "the_bulk's_density_of_states": 0.328, "mean_of_the_two_faces'_work_functions_eV": 4.12, "adsorption_energy_eV_per_atom": -0.04}}, "agreement_on_the_conductance_per_area": {"[010]": {"range_across_methods_as_percent_of_their_mean": 3, "it_is": "above the bulk's in every method"}, "[011]": {"range_across_methods_as_percent_of_their_mean": 4, "it_is": "above the bulk's in every method"}}, "inside_the_film": {"about": "In r²SCAN. The shares of the conductance along [010] weigh each state by its projections on the atoms' spheres, which favour d orbitals.", "layers": 3, "spacings_of_the_top_layers_in_the_bulk_and_here_A": [[2.043, 2.066], [2.043, 2.047]], "the_cover": {"atoms_per_nm2": 6.0, "height_over_the_conductor's_highest_atom_A": 1.12, "bonds_within_1.25_times_its_shortest_A": {"Al": [1.8, 1.8]}, "percent_of_the_conductance": 1.2}, "percent_of_the_conductance_by_layer_from_the_top": [["Al2", 22.7], ["AlSc", 51.2], ["Al2", 24.9]]}, "structure_in_r²SCAN": {"repeat_A": [[4.0866, 0.0, 0.0], [0.0, 4.0866, 0.0]], "currents'_directions": {"[010]": [1.0, 0.0, 0.0], "[011]": [0.707, 0.707, 0.0]}, "atoms_A": [["Al", 1.983, 4.027, 7.366], ["Al", -0.063, 1.986, 7.366], ["Al", 1.971, 1.974, 9.375], ["Sc", -0.05, 4.039, 9.451], ["Al", 2.014, 4.16, 11.479], ["Al", 0.07, 2.017, 11.479], ["H", 1.257, 1.26, 12.597]]}, "run_times": ["r²SCAN relaxation of a bulk crystal, in VASP, 3 runs (1 to 4 atoms): 12 to 28 s each on 16 vCPUs (AMD EPYC).", "r²SCAN bands of a bulk crystal, in VASP (4 atoms): 249 s on 32 vCPUs (Intel Xeon).", "PBEsol relaxation of a bulk crystal, in VASP, 4 runs (1 to 4 atoms): 6 to 19 s each on 16 vCPUs (AMD EPYC).", "PBEsol bands of a bulk crystal, in VASP (4 atoms): 132 s on 32 vCPUs (AMD EPYC).", "RPBE relaxation of a bulk crystal, in VASP, 4 runs (1 to 4 atoms): 6 to 17 s each on 16 vCPUs (AMD EPYC).", "RPBE bands of a bulk crystal, in VASP (4 atoms): 50 s on 32 vCPUs (AMD EPYC).", "PBEsol relaxation of a film, in VASP, 10 runs (6 to 7 atoms): 23 to 540 s each on 16 vCPUs (AMD EPYC, Intel Xeon).", "r²SCAN relaxation of a film, in VASP, 3 runs (6 to 7 atoms): 47 to 254 s each on 16 vCPUs (AMD EPYC).", "r²SCAN single point of a film, in VASP, 4 runs (6 to 7 atoms): 75 to 210 s each on 16 vCPUs (AMD EPYC, Intel Xeon).", "r²SCAN bands of a film, in VASP, 2 runs (6 to 7 atoms): 1,227 to 2,828 s each on 16 vCPUs (AMD EPYC).", "r²SCAN single point of a bulk crystal, in VASP, 2 runs (1 to 4 atoms): 20 to 131 s each on 16 vCPUs (AMD EPYC).", "PBEsol bands of a film, in VASP, 2 runs (6 to 7 atoms): 675 to 1,400 s each on 16 vCPUs (AMD EPYC, Intel Xeon).", "PBEsol single point of a bulk crystal, in VASP, 2 runs (1 to 4 atoms): 5 to 25 s each on 16 vCPUs (AMD EPYC).", "RPBE bands of a film, in VASP, 2 runs (6 to 7 atoms): 384 to 1,224 s each on 16 vCPUs (AMD EPYC).", "RPBE single point of a bulk crystal, in VASP, 2 runs (1 to 4 atoms): 37 to 124 s each on 16 vCPUs (AMD EPYC).", "r²SCAN relaxation of a molecule, in VASP, 2 runs (2 atoms): 26 to 31 s each on 16 vCPUs (AMD EPYC).", "r²SCAN single point of a molecule, in VASP (2 atoms): 12 s on 16 vCPUs (AMD EPYC).", "PBEsol single point of a film, in VASP (6 atoms): 40 s on 16 vCPUs (Intel Xeon).", "PBEsol relaxation of a molecule, in VASP, 2 runs (2 atoms): 6 to 11 s each on 16 vCPUs (AMD EPYC, Intel Xeon).", "PBEsol single point of a molecule, in VASP (2 atoms): 7 s on 16 vCPUs (AMD EPYC).", "RPBE single point of a film, in VASP (6 atoms): 44 s on 16 vCPUs (AMD EPYC).", "RPBE relaxation of a molecule, in VASP, 2 runs (2 atoms): 6 to 25 s each on 16 vCPUs (AMD EPYC).", "RPBE single point of a molecule, in VASP (2 atoms): 8 s on 16 vCPUs (AMD EPYC)."]}